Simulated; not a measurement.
{"material": "I4/mmm WSi₂(001) on P4₂/mnm RuO₂(110)", "family": "joints between two conductors", "design": {"substrate": "RuO2", "film": "WSi2", "fit": 1}, "method": "One abrupt interface between two stoichiometric slabs in vacuum, at 0 K, with the film strained to the substrate. Indices are on the axes of each space group's standard setting. Each crystal was relaxed beforehand in r²SCAN+rVV10 in VASP. The learned potential PET-MAD ranked its faces and endings, and with D3 chose the arrangement, and but for magnetic metals and some other magnets set the film's thinning and inner displacements and each slab's far face, which DFT holds as they are. r²SCAN+rVV10 in our DFT code (PAW, 480 eV, dipole correction) relaxed up to 6 Å on each side of the interface, and the same atoms of each slab alone, for up to three pairs of endings. The values are those of the pair with the highest work of separation less the cost of its two cuts, which is the potential's less what the bare slabs gain in DFT.", "check_against_measurements": {"summary": "The works were compared with published values for 30 pairs. The 6 pairs of solid elements, whose values rest on estimated surface energies, were 0.27 J/m² off (root mean square), but the 24 of a metal on a carbide, nitride or boride, mostly measured as liquid drops and then raised by 28% (the median by which the solid metals' calculated surface energies exceed their liquids' measured surface tensions), were 1.3 J/m² too high on average, and their differences hardly beat predicting none (1.15 against 1.26 J/m²). The work functions of 41 faces, nearly all of elements, were 0.31 eV off, and 0.11 eV too low on average. Works between other compounds, and the distance, are unchecked. About a fifth of the library was added after this comparison: most of its magnets, ordered alloys and semimetals, every crystal of over 24 atoms, and those with Pr, Nd or a noble gas.", "properties": {"work of separation": {"bar": "missed, with an error in a change of 1.18 J/m², against a bar of 0.45 and 1.44 for predicting no change", "least_change_taken_as_resolved": "1.45 J/m²"}, "contact potential": {"bar": "missed, with an error in a change of 0.41 eV, against a bar of 0.30 and 0.82 for predicting no change", "least_change_taken_as_resolved": "0.45 eV"}}}, "warnings": ["Nothing tests whether the two crystals would react, or whether this interface could be grown. Other faces, endings or oxygen contents can give very different values."], "substrate": {"formula": "RuO2", "space_group": "P4_2/mnm", "lattice_lengths_A": [4.469, 4.469, 3.11], "face": "(110)", "cells_in_the_ending": 1, "outer_planes_before_relaxing": "O, Ru₂O₂ at 1.2 Å, O at 2.5 Å", "bare_work_function_eV": 5.46}, "film": {"formula": "WSi2", "space_group": "I4/mmm", "lattice_lengths_A": [3.204, 3.204, 7.795], "face": "(001)", "cells_in_the_ending": 1, "outer_planes_before_relaxing": "Si, W at 1.3 Å, Si at 2.6 Å", "note": "The lattice lengths are the unstrained crystal's, and the bare levels the strained film's.", "bare_work_function_eV": 4.65}, "fit": "2 cells of WSi₂(001) on 1 of RuO₂(110), with [100] along [001], in 19.7 Å² and 42 atoms; the film is strained by −1.4% and −2.9% in the plane and +0.9% along its normal", "values": {"work_of_separation_J_per_m2": 3.78, "shortest_distance_across_A": 1.62, "contact_potential_eV": -0.82}, "standard_errors": {}, "definitions": {"work_of_separation_J_per_m2": "The energy to part the interface into two relaxed slabs, with the film still strained.", "shortest_distance_across_A": "The shortest distance between an atom of the substrate and one of the film.", "contact_potential_eV": "The film's work function less the substrate's, on the bare faces that join."}, "search": ["the learned potential PET-MAD, with D3's dispersion, relaxed 32 placings, and has a work of separation of 3.65 J/m² for this one", "RuO₂ ends, before relaxing and in one cell of its face, in O, Ru₂O₂ at 1.2 Å, O at 2.5 Å", "WSi₂ ends, before relaxing and in one cell of its face, in Si, W at 1.3 Å, Si at 2.6 Å"], "other_endings": [], "bonding": "shortest distance across 1.62 Å (Si–O, the film's atom first); contacts within 1.17 times their covalent radii and 0.7 Å of both atoms' shortest: Si–O 5.1 per nm² at 1.62 Å, Si–Ru 5.1 per nm² at 2.47 Å", "structure": {"cell_A": [[3.11, 0.0, 0.0], [0.0, 6.32, 0.0], [0.0, 0.0, 38.4]], "symbols": "O Ru Ru O O O O Ru Ru O O O O Ru Ru O O O O Ru Ru O O O Si W Si Si W Si Si W Si Si W Si Si W Si Si W Si", "substrate_atoms": 24, "positions_from_the_learned_potential_A": [[3.11, 0.0, 7.23], [0.0, 3.16, 8.5], [1.55, 0.0, 8.33], [1.56, 1.96, 8.36], [1.56, 4.36, 8.36], [0.0, 0.0, 9.62], [3.11, 3.16, 10.37], [0.0, 0.0, 11.56], [1.55, 3.16, 11.59], [1.56, 5.1, 11.57], [1.56, 1.22, 11.57], [0.0, 3.16, 12.8], [0.0, 0.0, 13.51], [0.0, 3.16, 14.72], [1.55, 0.0, 14.77], [1.56, 1.94, 14.74], [1.56, 4.38, 14.74], [0.0, 6.32, 15.97], [3.11, 3.17, 16.65], [3.11, 0.01, 18.06], [1.56, 3.17, 17.84], [1.56, 5.09, 18.01], [1.56, 1.24, 18.0], [0.0, 3.16, 19.12], [3.11, 3.16, 31.17], [1.55, 4.75, 29.83], [3.11, 3.16, 28.58], [1.55, 4.75, 27.26], [3.1, 3.17, 25.96], [1.55, 4.75, 24.63], [3.11, 3.17, 23.33], [1.55, 4.76, 22.06], [3.11, 3.17, 20.75], [3.11, 0.0, 31.17], [1.55, 1.59, 29.83], [3.11, 0.0, 28.58], [1.55, 1.59, 27.26], [3.1, 0.01, 25.96], [1.55, 1.58, 24.63], [3.11, 0.01, 23.29], [1.55, 1.57, 22.06], [0.0, 0.0, 20.52]], "relaxed_positions_A": [[3.11, 0.0, 7.23], [0.0, 3.16, 8.5], [1.55, 0.0, 8.33], [1.56, 1.96, 8.36], [1.56, 4.36, 8.36], [0.0, 0.0, 9.62], [3.11, 3.16, 10.37], [0.0, 0.0, 11.56], [1.55, 3.16, 11.59], [1.56, 5.1, 11.57], [1.56, 1.22, 11.57], [0.0, 3.16, 12.8], [0.0, 0.0, 13.51], [0.0, 3.16, 14.72], [1.56, -0.0, 14.77], [1.56, 1.93, 14.73], [1.56, 4.39, 14.73], [-0.0, 6.32, 15.97], [3.11, 3.16, 16.63], [3.11, 0.01, 18.03], [1.55, 3.17, 17.81], [1.55, 5.09, 17.97], [1.55, 1.24, 17.97], [-0.0, 3.16, 19.12], [3.11, 3.16, 31.15], [1.56, 4.74, 29.82], [3.11, 3.16, 28.57], [1.56, 4.74, 27.25], [3.11, 3.17, 25.94], [1.55, 4.75, 24.61], [3.11, 3.16, 23.32], [1.55, 4.74, 22.04], [3.11, 3.17, 20.74], [3.11, 0.0, 31.15], [1.56, 1.58, 29.82], [3.11, 0.0, 28.57], [1.56, 1.58, 27.25], [3.11, 0.01, 25.94], [1.55, 1.58, 24.61], [3.11, 0.01, 23.27], [1.55, 1.59, 22.04], [-0.0, 0.0, 20.5]], "largest_force_eV_per_A": 0.015}, "run_times": ["structure search with the learned potential PET-MAD and D3 (42 atoms): 99 s on 16 vCPUs (AMD EPYC).", "r²SCAN+rVV10 relaxation of a slab in our DFT code, 3 runs (18 to 42 atoms): 24 to 72 s each on 16 vCPUs (AMD EPYC).", "r²SCAN+rVV10 single point of a slab in our DFT code, 3 runs (18 to 42 atoms): 16 to 50 s each on 16 vCPUs (AMD EPYC, Intel Xeon)."]}